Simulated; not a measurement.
{"formula": "Na2CN2", "space_group": "C2/m", "property": "lattice thermal conductivity", "of": {"temperature_K": 300}, "method": {"name": "the phonons' Boltzmann equation with three-phonon, four-phonon and isotope scattering, and wave-like tunnelling between branches, on forces from r²SCAN", "program": "Our DFT code, and phono3py 4.13, with our own scripts for the force constants, the four-phonon rates and the isotopes' scattering", "known_error": "In our test of r²SCAN near 300 K on 44 crystals that are bonded in three dimensions, it lay typically 13% above single crystals' measured values and 50% above polycrystals', and one in ten was off by a factor of 2. Our first tests had four-phonon rates from the quartic constants alone. With this record's method, on r²SCAN's or r²SCAN+rVV10's forces from our DFT code, 68 crystals' conductivities near 300 K lay a median of 12% above their measured values, and missed them by a factor of 1.3 on average. Most of those have no molecular ion."}, "notes": ["The crystal is taken as perfectly ordered, and any mixing of its elements on one kind of site, as in a solid solution, would usually lower the conductivity, and greatly if their masses differ widely.", "The conductivity is a mean over directions, for the perfect lattice as it is at 0 K, whether or not that survives to this temperature.", "The force constants were fitted to the forces in 218 randomly displaced supercells, with Born charges found by perturbation theory in our DFT code with r²SCAN.", "The strongest bonds set the cubic forces' share, which says little of a loosely held atom.", "The carriers' medians are weighted by the heat that each mode carries, and that of the free path needn't be the product of the other two. These medians follow whichever modes still carry the heat, so more scattering can raise them.", "Branches are counted from the lowest at each wavevector.", "The phonons' mesh has 2,662 wavevectors, and a listed mode's share of the heat is that of all its equivalent wavevectors together. The modes nearest Γ also stand for the longer waves that the mesh misses, so their shares, and those of the lowest frequencies, depend on the mesh. The four-phonon rates are sampled at random, so the lifetime and share of a mode that is scattered mostly that way can be far off.", "Tunnelling between branches is in the conductivity, and is left out of the shares of the heat and of the medians.", "The grains' walls are taken to scatter every phonon. The values by axis within one grain have the bulk crystal's tunnelling.", "Wavevectors q are in the reciprocal axes of the conventional cell.", "The remaining notes are on the crystal's structure and ground state.", "The gap in r²SCAN is typically 20 to 30% too narrow, by our tests."], "caution": "The crystal's structure or ground state is in some doubt; see the notes after the results.", "values": {"conductivity_W_per_m_K": 6.7, "conductivity_by_axis_W_per_m_K": {"a": 7.1, "b": 7.1, "c": 5.4}, "principal_conductivities_W_per_m_K": [5.2, 7.1, 7.9], "isotopically_pure_conductivity_W_per_m_K": 6.8, "conductivity_in_100_nm_grains_W_per_m_K": 5.7, "conductivity_by_axis_within_one_100_nm_grain_W_per_m_K": {"a": 5.8, "b": 6.0, "c": 4.7}, "frequency_below_which_heat_is_carried_in_100_nm_grains_cm-1": {"50%": 133, "90%": 217}, "percent_of_heat_by_the_lowest_three_branches_in_100_nm_grains": 64, "lattice_thermal_diffusivity_mm2_per_s": 2.8, "isochoric_heat_capacity_MJ_per_m3_K": 2.4, "heat_carriers": {"median_free_path_nm": 8.0, "median_speed_km_per_s": 3.0, "median_lifetime_ps": 2.6, "percent_of_heat_capacity_that_carries_half_the_heat": 6.3}, "frequency_below_which_heat_is_carried_cm-1": {"50%": 123, "90%": 211}, "percent_of_heat_by_frequency_cm-1": {"0 to 25": 6, "25 to 50": 12, "50 to 75": 10, "75 to 100": 10, "100 to 125": 13, "125 to 150": 15, "150 to 175": 11, "175 to 200": 10, "200 to 225": 7, "225 to 250": 3, "over 250": 3}, "percent_of_heat_by_branch": {"1": 26, "2": 24, "3": 18, "4": 9, "5": 8, "6": 6, "7 to 15": 9}, "modes_that_carry_the_most_heat": [{"branch": 2, "at": "q = (0, 1/11, 0)", "equivalent_wavevectors": 2, "frequency_cm-1": 23, "speed_km_per_s": 3.7, "lifetime_ps": 100, "percent_of_heat": 2.2}, {"branch": 1, "at": "q = (1/11, 0, 0)", "equivalent_wavevectors": 2, "frequency_cm-1": 23, "speed_km_per_s": 3.6, "lifetime_ps": 100, "percent_of_heat": 1.9}, {"branch": 2, "at": "q = (1/11, 0, −1/11)", "equivalent_wavevectors": 2, "frequency_cm-1": 25, "speed_km_per_s": 3.5, "lifetime_ps": 70, "percent_of_heat": 1.3}, {"branch": 3, "at": "q = (1/11, 1/11, 0)", "equivalent_wavevectors": 4, "frequency_cm-1": 54, "speed_km_per_s": 6.0, "lifetime_ps": 12, "percent_of_heat": 1.1}, {"branch": 3, "at": "q = (0, 1/11, 1/11)", "equivalent_wavevectors": 4, "frequency_cm-1": 49, "speed_km_per_s": 6.2, "lifetime_ps": 8.2, "percent_of_heat": 0.8}, {"branch": 1, "at": "q = (0, 1/11, 1/11)", "equivalent_wavevectors": 4, "frequency_cm-1": 25, "speed_km_per_s": 3.4, "lifetime_ps": 26, "percent_of_heat": 0.7}, {"branch": 3, "at": "q = (1/11, 1/11, −1/11)", "equivalent_wavevectors": 4, "frequency_cm-1": 56, "speed_km_per_s": 6.0, "lifetime_ps": 7.8, "percent_of_heat": 0.7}, {"branch": 3, "at": "q = (0, 0, 1/11)", "equivalent_wavevectors": 2, "frequency_cm-1": 42, "speed_km_per_s": 7.5, "lifetime_ps": 8.4, "percent_of_heat": 0.6}], "heat_capacity_weighted_anharmonic_linewidth_percent_of_frequency": 2.1, "cubic_forces_at_classical_thermal_displacements_percent_of_harmonic": 18, "four_phonon_percent_of_heat_carrying_phonons_scattering": 21, "tunnelling_percent_of_conductivity": 4}, "structure": {"cell": {"a": 5.016, "b": 4.953, "c": 5.439, "beta": 108.99}, "sites": [["Na", "4i", 0.3224, 0, 0.693], ["C", "2a", 0, 0, 0], ["N", "4i", 0.1625, 0, 0.2259]], "relaxed_in": "r²SCAN", "starting_structure": "a calculated one from the Materials Project"}, "ground_state": {"method": "r²SCAN", "program": "our DFT code", "energy_above_hull_meV_per_atom": 0, "magnetic_order": "none"}, "notes_on_the_results": {"notes": ["The isotopes' scattering is by Tamura's formula, with each atom's density of modes from our own sum over 66,666 wavevectors, in place of phono3py's widths.", "The four-phonon rates are our own sum of the golden rule. Beside the quartic constants, their amplitude has the cubic ones in second order, which cancel much of the quartic term where stiff bonds swing.", "Resonances, which the three-phonon rates already count, are subtracted from the four-phonon ones, and a rate that then falls below zero is set to zero.", "The direction of the lowest principal value lies 14° from c.", "The conductivity would be 39% higher without four-phonon scattering, and 5% lower in the relaxation-time approximation.", "Our own correction for the longest sound waves, which phono3py's mesh samples poorly, gives 6% of the conductivity.", "Tunnelling isn't calculated again for the mean values without four-phonon scattering, with one isotope of each element and in grains, but is held at 0.29 W/(m K).", "By the fitted force constants, the lowest optical mode at Γ is 135 cm⁻¹, moving the atoms mostly along b, with 64% of its kinetic energy on Na and 36% on N; and the lowest mode of the waves that double the cell, at q = (0, 0, 1/2), is 66 cm⁻¹, moving the atoms mostly along a, with 58% of its kinetic energy on Na and 42% on N.", "A separate calculation of its harmonic spectrum, by frozen waves, found no imaginary mode at its own wavevectors.", "The remaining notes are on the crystal's structure and ground state.", "Only estimates put some other structures of this formula higher, so one may still be lower. They rest partly on a stored DFT result in ABINIT's r²SCAN, shifted by a fit to the scale of our DFT code's r²SCAN, and partly on a structure that a learned potential relaxed, and DFT didn't."]}, "run_times": {"this_property": ["Drawing of randomly displaced supercells: 2 s on 4 vCPUs (AMD EPYC).", "Our DFT code, r²SCAN single point, 222 runs: from 4 s (20 atoms, 12 k-points) to 15 s (30 atoms, 18 k-points) on 4 vCPUs (AMD EPYC), summing to 31 min.", "Our DFT code, r²SCAN DFPT permittivity and Born charges with their ground state (5 atoms, 144 k-points, further k-points of its own for the field's response): 8 s on 4 vCPUs (AMD EPYC).", "phono3py and our own script, phonon Boltzmann transport with three-phonon scattering and randomly sampled four-phonon processes, after a fit of force constants to given forces (5 atoms, 2,662 three-phonon q-points): 19 min on 16 vCPUs (AMD EPYC).", "Together these used 7.1 vCPU-hours."]}}